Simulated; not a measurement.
{"formula": "LaZrS3", "space_group": "Cmcm", "property": "optical response and colour of a metal", "method": {"name": "r²SCAN", "program": "dft", "known_error": "In our tests on 21 metals, its reflectance near 633 nm missed the measured one by 4 percentage points in the median, but by 19 to 28 in copper, TiN and AuAl₂, and in an earlier test by 38 in VN."}, "notes": ["The spectrum is that of independent particles, without local fields or spin–orbit coupling. The free electrons' damping isn't calculated, but taken as 0.1 eV. The transitions between bands are smeared by 0.1 eV, and their lifetimes, which would smooth peaks and dips, are left out.", "A reflectance is a flat surface's at normal incidence, and the colour is that of its mirror reflection in daylight. They and ε are means over polarisations. The film is free-standing and has that mean ε, and the sunlight is AM1.5G. The sphere is far smaller than the wavelength, and a value for a range is a mean over photon energy. The dip is the lowest clear local minimum from 390 to 750 nm, and its place is only rough.", "r²SCAN misplaces the f levels of La, so the transitions from or to them are unreliable.", "The lowest plasmon is taken as the first energy at which ε₁ rises through zero with an ε₂ under 2, or under 5 if that zero is sharp. The strongest peak of energy loss can lie far higher. Over 8 eV ε₁ often grazes zero, so the plasmon can be many eV wide, and another zero could have counted. Its energy hasn't been tested against measurement."], "structure": {"cell": {"a": 3.822, "b": 12.279, "c": 9.485}, "sites": [["La", "4c", 0, 0.2483, 0.25], ["Zr", "4a", 0, 0, 0], ["S", "4c", 0, 0.9279, 0.25], ["S", "8f", 0, 0.3615, 0.5592]], "relaxed_in": "r²SCAN", "starting_structure": "a calculated one from the Open Quantum Materials Database"}, "values": {"unscreened_plasma_energy_of_free_electrons_eV": 2.74, "least_unscreened_plasma_energy_over_polarisations_eV": 1.14, "polarisation_of_plasmon_and_onset": "along a", "lowest_plasmon_eV": 17.39, "interband_onset_eV": null, "reflectance_percent": {"450 nm": 26, "550 nm": 16, "633 nm": 20, "650 nm": 21}, "permittivity_at_633_nm": {"ε1": 3.2, "ε2": 3.5}, "dip_in_reflectance": {"wavelength_nm": 570, "reflectance_percent": 15}, "interband_ε2": {"0.5 eV": 2.1, "0.75 eV": 3.9, "1 eV": 4.6, "1.25 eV": 5.3, "1.5 eV": 7.1, "2 eV": 3.0, "3 eV": 3.3, "5 eV": 7.0}, "colour_CIELAB": {"L*": 49, "a*": 7, "b*": -14, "C*": 16}, "sunlight_absorbed_by_an_opaque_piece_percent": 69, "daylight_through_a_10_nm_film_percent": 79, "width_of_hyperbolic_range_eV": 0.93, "absorption_of_a_small_sphere_in_water_um2_per_um3": {"400 to 700 nm": 6.0, "700 to 1350 nm": 11}, "mean_interband_ε2_from_800_to_2500_nm": 4.7}, "ground_state": {"method": "r²SCAN", "program": "dft", "energy_above_hull_meV_per_atom": 28, "magnetic_order": "none"}, "notes_on_the_results": {"notes": ["The free electrons' plasma energy is 2.74 eV (4.0 along a, 1.1 along b and 2.2 along c). The plasmon is given for light polarised along a, where the crystal conducts best. That polarisation's ε₁ first rises through zero at 1.50 eV, but with an ε₂ of 2.2 that is too damped to count as a plasmon. With such a loss a zero counts only if its width is under a fifth of its energy, and this one's width is 0.34 eV. The lowest zero that is sharp, or has little loss, is the plasmon at 17.39 eV.", "Up to 8 eV, the mean ε₂ of the transitions between bands has local peaks of 7.3 at 1.6 eV, 10 at 3.7 eV and 8.6 at 6.2 eV. For light polarised along a, the ε₂ of the transitions between bands is already over 1 at 0.3 eV, the lowest energy that is looked at, so no onset is given. A clear window, in which it stays under 1 just above the plasmon, is looked for only where the plasmon lies under 5 eV.", "At 633 nm, by axis, ε is 3.2 + 2.2i along a, 1.4 + 6.2i along b and 5.0 + 2.2i along c. Depending on the polarisation, it reflects 13% along a, 30% along b and 17% along c, a contrast of 17 points.", "Between 0.5 and 5 eV, a small sphere of it in water absorbs with its most prominent peak at 1.31 eV, where its cross-section for each volume is 19 μm² per μm³ and ε is −2.8 + 2.8i for the polarisation that absorbs most. By 5 eV that cross-section has risen further, to 36. The sphere's plasmon needs ε₁ near −3.5 and a small ε₂.", "From 0.37 eV to 1.30 eV the crystal is hyperbolic: ε₁ is negative for one polarisation and positive for another, and in both larger in size than ε₂. The loss matters least at 0.48 eV, where ε is −56 + 17i along a, 7.6 + 2.1i along b and −8.1 + 6.7i along c. Its lower end is set by the positive ε₁, and just beyond it ε is 3.8 + 3.8i along b. Its upper end is set by the negative ε₁, and just beyond it ε is −2.8 + 2.8i along a."]}, "run_times": {"this_property": ["r²SCAN single point with independent-particle optics (10 atoms, 288 k-points, 144-point k-mesh for the optics, 139 bands, k·p interpolation between the k-points): 1.8 min on 4 vCPUs (AMD EPYC)."]}}